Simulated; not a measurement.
{"step": "Ru(Me-amd)2(CO)2* → Ru(CH3NC(CH3)NCH2)(Me-amd)(CO)2* + H*", "covered_by": "Al*, 10 in the cell, or 5.9 a nm²", "abbreviations": {"Me-amd": "N,N'-dimethylacetamidinate, C4H9N2"}, "face": "Ru(10-15)", "about": "Part of a network of reactions for the thermal atomic layer deposition of Ru on itself. The slab was cut from the crystal at rev-vdW-DF2's lattice (a = 2.711, c = 4.276 Å), and is 7.2 Å thick, with its lowest 50% of atoms held. It has narrow (0001) terraces, between steps of both close-packed sorts. In rev-vdW-DF2's tests of this slab with Cl, CO and an adatom, a finer k-mesh than the energies' moved an energy of adsorption by up to 0.01 eV (0.6%), a wider cell (where the site was the same) by 0.01 eV (0.6%), and more held layers by 0.13 eV (7.0%), where the percentages are of those energies' mean size.", "method": "Plane-wave PAW DFT in our DFT code. rev-vdW-DF2 made the structures and vibrations, from starts that learned potentials proposed, and r²SCAN+rVV10, optB88-vdW and RPBE are single points on those structures. optB88-vdW is close kin to rev-vdW-DF2, so their agreement shows little. RPBE has no dispersion, so it binds large fragments too weakly, to the slab and to each other. A star marks what is adsorbed. Energies are electronic, with no zero-point energy unless they say so. PET-MAD ran with D3 dispersion. The slab is Ru100, with its lowest 50 atoms held, in a cell of 1.69 nm² by 25 Å, with a dipole correction. Its k-mesh is 2×2 shifted for structures and 2×2 shifted for energies, which are extrapolated from a Gaussian smearing of 0.2 eV. Each energy had a search for lower electronic states. rev-vdW-DF2's also tested for a magnet, and the other methods have spin only where it found one. In a bond or a structure the slab's atoms are marked (s) and the layer's (l), and z is from the slab's highest atom under the layer alone. Atoms count as bonded within 1.22 times the sum of their covalent radii plus 0.1 Å, and hollows of different stacking aren't told apart. Wavenumbers are with the slab held still, so by the reduced mass the stretch of a bond to one of its atoms is too low, by up to about half where that atom is much the lighter. The layer is held still too, so the stretch of a heavy atom's bond to one of its light atoms can be several times too low. The layer serves as the surface. Its atoms stay near their places in the lowest arrangement found in which all touch the slab, and none of the slab's moves by over about 1.8 Å. Each energy is taken against that layer alone. Whatever the equation names is added to the whole layer. Whether such a layer would form, or last at a process's temperature, isn't tested here. Each reactant and product is at its lowest found, in a cell of its own with the whole layer.", "the_layer_alone_in_rev-vdW-DF2": {"copies_by_their_bonds": {"Al to 5 Ru": 10}, "contacts_of_bonding_length_between_copies": {"Al–Al": 10}}, "search": "The learned potential PET-MAD began 18 scans and 40 guesses with the bonds half made, and refined the lowest. DFT tried 3 of its lowest paths, and a lower one may exist. Moves between sites are taken to be faster than the step.", "known_errors": ["Against 15 barriers of small molecules on Ru, Rh, Ir and NiAl, derived from measurements (three are those of functionals that match molecular beams, one of them RPBE), the mean absolute error was 0.41 eV (46% of the mean size) in rev-vdW-DF2, 0.50 (55%) in r²SCAN+rVV10, 0.35 (39%) in optB88-vdW and 0.16 (18%) in RPBE. On average rev-vdW-DF2 put the 7 from the gas 0.56 eV (77%) too low, the 5 splittings on the surface 0.29 eV (31%) too low and the 3 recombinations 0.28 eV (22%) too high. In rev-vdW-DF2, 29 differences between them of over 0.2 eV (0.87 on average) were 58% off, and 86% had the right sign. So rev-vdW-DF2 missed our pass mark (0.2 eV and 25%, with differences under 50% off and 85% right in sign). RPBE met it. Trends between faces are barely tested. No measured case had a halogen, a precursor or a large ligand, or was on Mo or a silicide.", "In all 26 whole reactions that were checked against tabulated enthalpies (of metal halides, carbonyls and RuO₄), all four methods put the way from the gaseous precursor to the film too far uphill, by a mean 1.6 to 1.9 eV a molecule (47% to 57% of the mean size). Their spread doesn't show this error, and how it's shared among the steps is unknown.", "That check is of clean faces. Among spectators only two values were checked, water's binding among O on Ru and CO's barrier to burning among O on Rh (with 0.44 of a layer, against the measured 0.5), and the mean absolute error was 0.18 eV (20% of the mean size) in rev-vdW-DF2, 0.33 (37%) in r²SCAN+rVV10, 0.18 (21%) in optB88-vdW and 0.27 (30%) in RPBE. These are too few for a pass.", "A lower arrangement may exist. A fragment that is no step's reactant has seldom had such a start.", "Of 161 random states and tops on covered faces, a search twice as long from another seed found one lower by over 0.1 eV for 29 (18%), by 1.12 eV at most, and only a higher one for 25. It found one for 1 of the 2 that had none.", "In 14 random cases with no spin in the narrower cells, VASP's r²SCAN+rVV10 gave the saddles' heights over their two ends within 0.008 eV of this program's on average (1.0% of their mean size), and 0.04 eV at worst."], "outcome": "The top is a saddle that was converged on DFT's forces, with a negative curvature along its mode. DFT relaxations from its two sides gave the structures before and after it. Those could stop at 0.05 eV/Å, so either may be a shelf and no true minimum.", "top_above_the_reactants_eV": {"covered": {"rev-vdW-DF2": 0.74, "r²SCAN+rVV10": 0.87, "optB88-vdW": 0.83, "RPBE": 0.84, "range": "0.13 eV, 16% of their mean size (0.13 eV without RPBE)"}, "clean": {"rev-vdW-DF2": 0.73, "r²SCAN+rVV10": 0.82, "optB88-vdW": 0.87, "RPBE": 0.93}}, "top_above_the_free_molecule_eV": {"covered": {"rev-vdW-DF2": -3.42, "r²SCAN+rVV10": -3.85, "optB88-vdW": -3.43, "RPBE": -0.2, "range": "3.65 eV, 134% of their mean size (0.43 eV without RPBE)", "signs": "agree"}, "clean": {"rev-vdW-DF2": -4.94, "r²SCAN+rVV10": -5.62, "optB88-vdW": -4.67, "RPBE": -0.96}}, "rise_of_the_top_from_the_clean_face_eV": {"rev-vdW-DF2": 1.52, "r²SCAN+rVV10": 1.77, "optB88-vdW": 1.25, "RPBE": 0.75, "range": "1.02 eV, 77% of their mean size (0.52 eV without RPBE)", "signs": "agree"}, "rates": {"about": "By transition-state theory, at kT/h over the highest in free energy of the top and the two sides, with no tunnelling, diffusion or count of equivalent paths. Where two fragments meet, a constant is per site, and is to be multiplied by both coverages. The adsorbate's atoms vibrate harmonically on a rigid slab, with imaginary modes and those under 50 cm⁻¹ raised to that, which understates the entropy of what is loosely bound. They leave out the layer's own vibrations and the entropy of its arrangements. The products apart have no energy here, so no rise to them is counted.", "°C": [200, 300, 400], "forward": {"rev-vdW-DF2_zero_point_change_to_the_top_eV": -0.19, "rev-vdW-DF2_prefactor_over_the_top_at_300_°C_per_s": "2.9e+13", "log10_rate_constant_per_s": {"rev-vdW-DF2": [7.4, 8.6, 9.4], "r²SCAN+rVV10": [6.1, 7.5, 8.5], "optB88-vdW": [6.5, 7.8, 8.8], "RPBE": [6.5, 7.8, 8.7], "range": [1.3, 1.1, 0.9], "range_without_RPBE": [1.3, 1.1, 0.9]}}, "from_the_gas": {"about": "Of an ideal gas that is trapped at every collision, and then either leaves or takes this step, on 15 sites a nm².", "collisions_per_site_and_s_at_10_Pa": [4500.0, 4100.0, 3700.0], "log10_chance_per_collision": {"rev-vdW-DF2": [0.0, 0.0, 0.0], "r²SCAN+rVV10": [0.0, 0.0, 0.0], "optB88-vdW": [0.0, 0.0, 0.0], "RPBE": [-8.0, -8.5, -8.8], "range": [8.0, 8.5, 8.8], "range_without_RPBE": [0.0, 0.0, 0.0]}}}, "in_rev-vdW-DF2": {"apart": {"Ru(Me-amd)2(CO)2*": "Ru to 1 Al and 1 Ru; N to 1 Al (×3); N to 1 Ru; C to 1 Ru; O to 1 Al"}, "along_the_path": {"before": {"eV_against_the_top_on_the_structures_mesh": -0.62, "parting_C13–H16_Å": 1.11, "bonded": "Ru to 1 Al and 2 Ru; N to 1 Al (×3); N to 1 Ru; C to 1 Ru"}, "top": {"eV_against_the_top_on_the_structures_mesh": 0.0, "parting_C13–H16_Å": 1.52, "bonded": "Ru to 1 Al and 2 Ru; N to 1 Al (×3); C to 1 Ru (×2); H to 1 Ru; N to 1 Ru"}, "after": {"eV_against_the_top_on_the_structures_mesh": -0.45, "parting_C13–H16_Å": 2.33, "bonded": "Ru to 1 Al and 2 Ru; N to 1 Al (×3); C to 1 Ru (×2); H to 2 Ru; N to 1 Ru"}}, "at_the_top": {"bonds_to_the_slab_Å": {"Ru1–Al(l)": [2.59], "Ru1–Ru(s)": [2.84, 3.13], "N6–Al(l)": [2.05], "N12–Al(l)": [2.04], "C13–Ru(s)": [2.39], "H16–Ru(s)": [1.71], "N21–Ru(s)": [2.17], "N27–Al(l)": [1.93], "C34–Ru(s)": [2.05]}, "own_bonds_Å": {"Ru1–N6": 2.27, "C2–N6": 1.48, "N6–C7": 1.4, "C7–C8": 1.5, "C7–N12": 1.32, "N12–C13": 1.43, "Ru1–N21": 2.13, "C17–N21": 1.47, "Ru1–C22": 2.38, "N21–C22": 1.4, "C22–C23": 1.51, "C22–N27": 1.36, "N27–C28": 1.46, "Ru1–C32": 1.88, "C32–O33": 1.17, "Ru1–C34": 2.0, "C34–O35": 1.2}, "bader_charge_e": -2.04, "bader_charges_e": {"Ru1": 0.4, "C2": 0.3, "N6": -1.25, "C7": 0.93, "C8": 0.01, "N12": -1.34, "C13": 0.21, "C17": 0.3, "N21": -1.01, "C22": 0.81, "C23": 0.03, "N27": -1.33, "C28": 0.32, "C32": 0.84, "O33": -1.14, "C34": 0.69, "O35": -1.14}, "work_function_eV": {"the_layer_alone": 4.55, "with_it": 3.83}, "wavenumbers_cm-1": "981i 37 54 66 77 81 95 96 102 103 120 139 150 182 190 197 200 207 217 224 234 238 259 268 286 306 312 355 361 379 386 402 435 441 454 456 466 485 504 511 518 535 540 569 600 616 700 777 798 937 943 995 996 998 1016 1048 1077 1085 1097 1106 1111 1120 1144 1148 1162 1285 1291 1339 1348 1360 1388 1390 1405 1405 1413 1417 1419 1434 1435 1442 1443 1449 1453 1468 1515 1692 1712 1900 2903 2907 2916 2927 2929 2962 2979 2986 2986 2990 2996 3019 3030 3035 3041 3071 3098", "structure_Å": "Ru1 0.00 0.00 2.61; C2 -2.21 2.05 3.63; H3 -2.04 1.78 4.68; H4 -1.45 2.78 3.33; H5 -3.20 2.53 3.53; N6 -2.09 0.87 2.74; C7 -2.98 -0.18 2.96; C8 -4.23 0.08 3.74; H9 -3.99 0.48 4.74; H10 -4.83 0.84 3.21; H11 -4.85 -0.82 3.86; N12 -2.70 -1.31 2.35; C13 -3.64 -2.38 2.23; H14 -3.12 -3.34 2.14; H15 -4.38 -2.45 3.04; H16 -4.66 -1.74 1.29; C17 3.01 -0.57 2.72; H18 3.81 -1.33 2.71; H19 3.28 0.22 2.02; H20 2.91 -0.12 3.72; N21 1.75 -1.17 2.25; C22 1.11 -2.05 3.13; C23 1.65 -2.28 4.52; H24 2.18 -1.41 4.93; H25 0.86 -2.55 5.22; H26 2.36 -3.12 4.46; N27 0.23 -2.95 2.64; C28 -0.53 -3.79 3.57; H29 -1.21 -4.43 2.98; H30 -1.14 -3.18 4.25; H31 0.12 -4.45 4.16; C32 0.06 0.25 4.47; O33 0.07 0.45 5.62; C34 0.83 1.70 1.97; O35 1.44 2.54 2.56; Ru(s) 0.21 1.24 0.06; Ru(s) 1.45 -1.19 0.10; Al(l) -1.39 -1.19 0.78; Al(l) -2.31 1.40 0.78; Ru(s) -4.33 -2.77 -0.03; Al(l) 0.21 -3.41 0.76"}}, "notes": ["Ru(Me-amd)2(CO)2* is bound differently on the clean face (Ru to 2 Ru; N to 1 Ru (×3); C to 1 Ru (×3); N to 2 Ru; O to 1 Ru), so the two faces' values are of unlike states."], "doubts": ["Some of these results are doubtful; see the notes after them."], "notes_on_the_results": {"doubts": ["In rev-vdW-DF2 1 of 4 starts of Ru(Me-amd)2(CO)2* on the clean face didn't stay as they were. The lowest of those became Ru(Me-amd)(CO)2* + Me-amd*, 0.19 eV below the given state, which may be short-lived."]}, "run_times": ["a search for a fragment's layers with the learned potential PET-MAD (135 atoms): 1,962 s on 16 vCPUs (AMD EPYC).", "anneals by molecular dynamics, and relaxations with a learned potential, and not DFT (110 atoms): 121 s on one shared H100.", "relaxations with a learned potential, and not DFT (110 atoms): 2 s on one shared H100.", "rev-vdW-DF2 relaxation of a slab in our DFT code, 2 runs (110 atoms): 91 to 99 s each on 16 vCPUs (AMD EPYC).", "rev-vdW-DF2 single point on a slab in our DFT code, with a search for lower electronic states, 4 runs (110 to 145 atoms): 51 to 1,840 s each on 16 vCPUs (AMD EPYC, Intel Xeon).", "a search for a fragment's poses with the learned potential PET-MAD (145 atoms): 4,060 s on 16 vCPUs (Intel Xeon).", "a search for a step's saddles with the learned potential PET-MAD (145 atoms): 1,143 s on 16 vCPUs (AMD EPYC).", "rev-vdW-DF2 search for a saddle and its ends in our DFT code, with the learned potential PET-MAD choosing the steps (145 atoms): 3,093 s on 16 vCPUs (Intel Xeon).", "r²SCAN+rVV10 single point on a slab in our DFT code, with a search for lower electronic states, 2 runs (110 to 145 atoms): 303 to 810 s each on 16 vCPUs (AMD EPYC, Intel Xeon).", "optB88-vdW single point on a slab in our DFT code, with a search for lower electronic states, 2 runs (110 to 145 atoms): 153 to 191 s each on 16 vCPUs (Intel Xeon).", "RPBE single point on a slab in our DFT code, with a search for lower electronic states, 2 runs (110 to 145 atoms): 54 to 139 s each on 16 vCPUs (AMD EPYC, Intel Xeon).", "rev-vdW-DF2 force constants of an adsorbate by finite differences in our DFT code, 6 runs (145 atoms): 1,479 to 4,460 s each on 16 vCPUs (AMD EPYC, Intel Xeon)."]}